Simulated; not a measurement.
{"formula": "Sb2Se", "space_group": "P-3m1", "property": "Raman spectrum", "method": {"name": "harmonic modes at Γ, from force constants by displacements in r²SCAN+rVV10", "program": "The DFT code, with our own scripts for the modes and their symmetries", "known_error": "In our tests on 8 metals, half of 23 measured Raman lines were met within 2.1%, but three were 13 to 15% off."}, "notes": ["Only a few kinds of bond are examined in naming a mode's motion, so it may also stretch others.", "The lines' areas aren't calculated.", "The k-points can move a metal's low modes far: in our tests a denser mesh raised one by half in one metal, and made a large imaginary one real in another.", "The values leave out spin–orbit coupling."], "caution": "Some of these results are doubtful; see the notes after them.", "structure": {"cell": {"a": 4.173, "c": 17.314}, "sites": [["Sb", "2c", 0, 0, 0.3368], ["Sb", "2d", "1/3", "2/3", 0.1031], ["Sb", "2d", "1/3", "2/3", 0.4276], ["Se", "1a", 0, 0, 0], ["Se", "2d", "1/3", "2/3", 0.8112]], "relaxed_in": "r²SCAN+rVV10", "starting_structure": "a calculated one, made by putting other elements into a structure from the Materials Project or the Crystallography Open Database and relaxing it with the learned potential PET-OMat"}, "values": {"lines_allowed_by_symmetry": 8, "strongest_line_cm-1": null, "strongest_line_percent_of_area": null, "strongest_line_efficiency_1e-9_per_cm_per_sr": null, "total_efficiency_1e-9_per_cm_per_sr": null, "lines": [{"frequency_cm-1": 38, "symmetry": "Eg", "kinetic_energy_and_motion": "Sb 98%"}, {"frequency_cm-1": 44, "symmetry": "A1g", "kinetic_energy_and_motion": "Sb 99%"}, {"frequency_cm-1": 50, "symmetry": "Eg", "kinetic_energy_and_motion": "Sb 81%, Se 19%"}, {"frequency_cm-1": 79, "symmetry": "A1g", "kinetic_energy_and_motion": "Sb 51%, Se 49%"}, {"frequency_cm-1": 118, "symmetry": "Eg", "kinetic_energy_and_motion": "Se 79%, Sb 21%; stretches Sb–Se"}, {"frequency_cm-1": 154, "symmetry": "Eg", "kinetic_energy_and_motion": "Sb 100%; stretches Sb–Sb"}, {"frequency_cm-1": 185, "symmetry": "A1g", "kinetic_energy_and_motion": "Sb 85%, Se 15%; stretches Sb–Sb"}, {"frequency_cm-1": 190, "symmetry": "A1g", "kinetic_energy_and_motion": "Sb 65%, Se 35%; stretches Sb–Se"}], "optical_modes_by_where_symmetry_allows_them": {"Raman": "4A1g + 4Eg", "infrared": "4A2u + 4Eu"}}, "ground_state": {"method": "r²SCAN+rVV10", "program": "dft", "energy_above_hull_meV_per_atom": 20, "magnetic_order": "none"}, "notes_on_the_results": {"notes": ["In r²SCAN+rVV10 the crystal has no gap, so any laser would be in resonance.", "A separate calculation of its harmonic spectrum, by frozen waves, found no imaginary mode at its own wavevectors.", "The remaining notes are on the crystal's structure and ground state.", "The ground state's bands, in r²SCAN+rVV10, touch or overlap only slightly, and that functional can close a real gap."]}, "run_times": {"this_property": ["r²SCAN+rVV10 finite-difference Γ-point phonons with their ground state (9 atoms, 441 k-points): 5.4 min on 16 vCPUs (Intel Xeon)."]}}